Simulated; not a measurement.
{"formula": "Be2MnBr6", "space_group": "Ibam", "property": "orbital make-up of the electronic states", "method": {"name": "r²SCAN+U+rVV10 (U = 1.7 eV on Mn), with Löwdin's projections of the states", "program": "our DFT code", "known_error": "In our tests on eleven compounds of Cr to Ni, VASP's U, which acts on other orbitals than our DFT code's, gave the d states 1 to 9 points more of the valence edge, in one made the lowest empty state another band's, and moved the d states' centre up by up to 0.4 eV and the anion's p down by up to 0.6 in the five where those were compared, while another choice of orbitals often changes a share by 10 to 60% of itself."}, "notes": ["Our DFT code projects the states on free atoms' orbitals, made orthogonal by Löwdin's method, and our own script averages over energy, so counts and shares are approximate.", "A shell's centre is the mean energy of the middle 80% of its filled states, over all its element's atoms, and its marks are the means around their 10% and 90% points. Its count includes its share of the bonds, so a formally empty shell has one too.", "Energies are from the valence-band top, and states are counted down to −12 eV, or −17 for Br 4p. A shell may have gaps between its marks, so its centre is a mean and needn't be a level. Weight in a distant band can pull a mark far out, and the centre too.", "The U lowers the filled states of the shell that it acts on and raises the empty ones, so these figures depend on its size.", "The shares of the highest filled and the lowest empty state are means over any states that are degenerate with them. Those within 0.3 eV can differ, since a flatter band nearby can outweigh that state.", "The rest of the states lies in shells that aren't named, such as most elements' outer s, or in no orbital, as between the atoms. Most metals' empty p shells aren't projected on, so their neighbours' counts and shares take in part of that weight.", "These states are calculated without spin–orbit coupling, which would split Br 4p.", "The remaining notes are on the crystal's structure and ground state.", "In our tests on five chlorides and bromides, the gap in r²SCAN with a U was up to 1.5 eV too narrow.", "r²SCAN+U+rVV10 can choose the wrong magnetic order, or give one to a crystal that really has none."], "values": {"filled_shells": {"Mn 3d": {"electrons_per_atom": 5.2, "centre_eV": -2.9, "lower_mark_eV": -3.9, "upper_mark_eV": -0.8}, "Br 4p": {"electrons_per_atom": 5.3, "centre_eV": -1.77, "lower_mark_eV": -3.9, "upper_mark_eV": -0.4}}, "shares_within_0.3_eV_of_the_valence_band_top_percent": {"Br 4p": 88, "Mn 3d": 10, "the rest": 2}, "shares_within_0.3_eV_of_the_conduction_band_bottom_percent": {"Mn 3d": 87, "Br 4p": 4, "the rest": 9}, "shares_of_the_highest_filled_state_percent": {"Br 4p": 86, "Mn 3d": 12, "the rest": 1}, "shares_of_the_lowest_empty_state_percent": {"Mn 3d": 86, "Br 4p": 2, "the rest": 13}}, "structure": {"cell": {"a": 6.128, "b": 13.4, "c": 12.166}, "sites": [["Be", "8j", 0.1448, 0.1775, 0], ["Mn", "4a", 0, 0, 0.25], ["Br", "8j", 0.2151, 0.8304, 0], ["Br", "16k", 0.2278, 0.394, 0.3524]], "relaxed_in": "r²SCAN+U+rVV10 (U = 1.7 eV on Mn)", "starting_structure": "a calculated one from the Alexandria database"}, "ground_state": {"method": "r²SCAN+U+rVV10", "program": "our DFT code", "energy_above_hull_meV_per_atom": 52, "magnetic_order": "antiferromagnetic"}, "run_times": {"this_property": ["Our DFT code, r²SCAN+U+rVV10 single point with density of states (18 atoms, 5×5×5 k-mesh, 10×10×10 k-mesh for the density of states, spin-polarised): 6.3 min on 16 vCPUs (Intel Xeon)."]}}